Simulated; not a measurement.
{"formula": "Sc5P4O", "space_group": "I4", "property": "electric field gradients and quadrupole couplings", "method": {"name": "r²SCAN", "program": "dft", "known_error": "In our tests on 74 crystals, 83 quadrupole couplings of various elements lay typically 10% from the measured ones, and within 25% four times in five, though small ones can be far off."}, "notes": ["The gradients are for atoms at rest. Vzz is the tensor's principal value of largest size. A coupling is the size of eQVzz/h, for the isotope's tabulated quadrupole moment Q (Stone, IAEA, INDC(NDS)-0833, 2021). A site's number counts its element's sites in the structure's order."], "caution": "Some of these results are doubtful; see the notes after them.", "values": {"sites": {"Sc1": {"Vzz_1e21_V_per_m2": 2.46, "asymmetry": 0.0, "Vzz_axis": "along c (towards a neighbouring O)", "isotope": "45Sc", "quadrupole_coupling_size_MHz": 13.1, "highest_NQR_line_MHz": 2.81}, "Sc2": {"Vzz_1e21_V_per_m2": 2.73, "asymmetry": 0.41, "Vzz_axis": "at right angles to c (along its bonds to O and P)", "isotope": "45Sc", "quadrupole_coupling_size_MHz": 14.5, "highest_NQR_line_MHz": 3.06}, "P": {"Vzz_1e21_V_per_m2": 0.71, "asymmetry": 0.16}, "O": {"Vzz_1e21_V_per_m2": -2.93, "asymmetry": 0.0, "isotope": "17O", "quadrupole_coupling_size_MHz": 1.82, "highest_NQR_line_MHz": 0.545}}}, "structure": {"cell": {"a": 8.148, "c": 5.275}, "sites": [["Sc", "2a", 0, 0, 0], ["Sc", "8c", 0.0981, 0.2878, 0.4328], ["P", "8c", 0.0957, 0.2996, 0.9328], ["O", "2a", 0, 0, 0.386]], "relaxed_in": "r²SCAN", "starting_structure": "a calculated one from the Alexandria database"}, "ground_state": {"method": "r²SCAN", "program": "dft", "energy_above_hull_meV_per_atom": 84, "magnetic_order": "none"}, "notes_on_the_results": {"notes": ["At P and O, a coarser mesh of k-points may change the gradient by up to a quarter, or by 0.04 × 10²¹ V/m² where it is small."]}, "run_times": {"this_property": ["r²SCAN single point with electric field gradients, 2 runs (10 atoms): 15 s (1,215 k-points) and 18 s (2,592 k-points) on 16 vCPUs (AMD EPYC)."]}}